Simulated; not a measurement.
{"property": "core-level binding energies and their shifts (XPS)", "surface": "amorphous SiO₂ with 4.1 OH per nm²", "species": "HNMe2 (dimethylamine), after a reaction on the surface. It has become C2H8N (with H from the slab, with no bond to the surface). Within the slab 1 O–H bond opened.", "structure_from": "r²SCAN+rVV10 in our DFT code relaxed it, after a search with a learned potential. That search was for the whole adsorbate and met this product on the way, so other products may lie lower, and the barrier to it wasn't calculated. In that functional it lies at -1.06 eV from the clean slab and the free adsorbate.", "series": ["Core levels of the products of the adsorption of ammonia and the methylamines on amorphous SiO₂ with 4.1 OH per nm², changing the number of methyl groups", "Core levels of the products of the adsorption of the secondary amines on amorphous SiO₂ with 4.1 OH per nm², changing the alkyl groups", "Core levels of the products of the adsorption of HNMe2 on hydroxylated amorphous oxides, changing the oxide", "Core levels of the products of the adsorption of HNMe2 on hydroxylated SiO₂, changing its form and face", "Core levels of the products of the adsorption of HNMe2 on the metals, nitrides and oxides that meet in selective deposition, changing the surface", "Core levels of the products of the adsorption of HNMe2 on amorphous SiO₂, changing how the surface is ended"], "slab": "The slab was cut from a glass that the learned potential PET-MAD-S 1.6 quenched from the melt, and that r²SCAN+rVV10 relaxed to zero stress. Its lower part is held, and the cut bonds there are capped with H or OH. That potential chose which silanols to condense, and annealed the top, and r²SCAN+rVV10 then chose among several forms. Here its cell has 60 O, 29 Si, 19 H, 2 C and N in all, on 1.45 nm², which makes 0.69 of the added species per nm². This is one patch of 1.5 nm² of one glass, whose sites differ from each other and from other patches'. It has strained small rings, and hollows about 5 Å deep. The clean face is metastable, as a rearranged form of a slab of 101 atoms lies about 1.6 eV lower in r²SCAN+rVV10.", "definition": "A binding energy is the energy that takes one electron out of that atom's core shell, with the other electrons relaxed and the nuclei held, as in the main line of an X-ray photoelectron spectrum (XPS). It counts from the clean face's vacuum level, with the substrate's own lines held where they are on the clean face, as spectra are aligned in practice. A measured spectrum counts from the sample's Fermi level, and so lies several eV lower, so it's the distances between the lines here, the substrate's included, that compare with one. A shift is this line less the other, so that a positive one is a higher binding energy. Its initial-state part is the change in the depth of the shell's Kohn–Sham level without a hole, and its final-state part is the rest, which is negative where the hole is better screened. Satellites, multiplets and vibrations are left out.", "method": "Plane-wave PAW DFT in VASP 6.6.1, in r²SCAN, HSE06 and PBEsol, all on that one structure, with a cutoff of 450 eV, real-space projectors, Gaussian smearing of 0.05 eV, the Γ point, and the Coulomb kernel cut off across the vacuum. The PAW files are O, Si_GW, H, C and N_GW. Each energy is the difference of two self-consistent total energies, with and without the hole (ΔSCF). The hole is spherical and has no spin, and the rest of the core is frozen. The runs have no spin. The electron leaves the slab. Our own classical correction turns the thin slab, with a hole in every cell, into a thick solid with one hole. It treats the hole as a charge in a layered dielectric (after Komsa and Pasquarello, Phys. Rev. Lett. 110, 095505, 2013), whose permittivity is the slab's own answer to a field in r²SCAN. With a hole the bands' fillings are held, with few or no empty bands, so VASP's warnings of too few bands and of their order are expected. The energy is minimised until a step gains under 3 meV, or for at most 16 steps (twice, if those still gain over 30), in PBEsol from the ground state's orbitals, and then in each other functional from the last one's. That aims at the state which grows out of the ground state, though where the hole pulls an empty level down, electrons can drift into it. Charges are Bader's, from critic2, and count the hole's own. They're only a rough guide to a shift, since a hole makes its atom's basin swell, and the border between two atoms of one element moves easily. So a species' gain of Bader electrons overstates what the hole draws from the slab, most of all where its atom is bonded to the surface. A bond here is a distance within about 0.4 Å of the sum of two covalent radii.", "scale": "The calculation gives only differences, so each functional is made to match one measured line of each element, which no shift depends on: N 1s at 405.52 eV in NH3 gas (as given by Jana and Herbert, 2023); C 1s at 290.84 eV in CH4 gas (as given by Wang and Chong, 2025); O 1s at 539.9 eV in H2O gas (as given by Ozaki et al., 2016); Si 2p3/2 at 107.1 eV in SiH4 gas (our estimate from the 107.3 eV that Ozaki et al., 2016 give for Si 2p, which we take for the doublet's centre).", "known_errors": "Our lab check was on OH, water and small molecules on oxides, half of them on TiO₂. r²SCAN missed 14 measured shifts between two lines of one element in one sample by 0.30 eV on average, or 11% of their mean size (HSE06 by 0.31 eV and PBEsol by 0.29 eV), and by 1.1 at most, and had the right sign in 14 of the 14 of 0.2 eV or more. It missed 4 distances between lines of unlike elements by 0.34 eV on average, or 0.16% (HSE06 by 0.26 eV and PBEsol by 0.53 eV), and by 0.5 at most. That met our own marks. It had no case like this one, with such a species on this sort of substrate, so these values' errors may be larger. On the molecules by which we chose the PAW files, r²SCAN's shifts differed on average from those of all-electron PySCF, whose whole core relaxes, by 0.04 eV for N (1%; 8 molecules; 0.02 eV in the final-state part alone), 0.05 eV for C (1%; 10 molecules; 0.03 eV in the final-state part alone), 0.03 eV for O (2%; 8 molecules; 0.05 eV in the final-state part alone) and 0.18 eV for Si (7%; 6 molecules; 0.11 eV in the final-state part alone). In tests on a few insulators and semiconductors, a line moved by 0.03 eV on average and 0.16 at most with the holes twice as far apart, at the same coverage (21 holes, in PBEsol); by 0.03 eV on average and 0.10 at most with a thicker slab (9 holes, in PBEsol); by 0.01 eV on average and 0.08 at most with a finer k-mesh (15 holes, in PBEsol); by 0.03 eV on average and 0.13 at most with a cutoff of 600 eV and exact projectors (9 holes, in r²SCAN). Between our thin slabs of one compound, the distance of the substrate's own lines from each other varies by up to about 0.4 eV (0.7 in SrTiO₃). No shift of a surface species from a free molecule was checked against measurements, and such a one also has the error of the face's vacuum level. The lines are for this coverage, and include the field of the species in the other cells. In three PBEsol tests outside metals, a quarter of the coverage moved a line by 0.14 to 0.37 eV, or 14 to 27% of the species' change to the vacuum level. A line also depends on its structure: bonds 0.02 Å shorter moved one molecule's Hf 4f by 0.22 eV.", "substrate": {"about": "Its own lines are of a hole on one atom near the clean slab's middle, which is only 5 Å under its outermost atoms, moved by their initial-state shifts to the mean of that element's atoms there.", "binding_energy_eV": {"Si 2p3/2": {"r²SCAN": 108.86, "HSE06": 108.91, "PBEsol": 108.59}, "O 1s": {"r²SCAN": 538.2, "HSE06": 538.17, "PBEsol": 538.16}}, "standard_deviation_of_those_atoms'_levels_in_r²SCAN_eV": {"Si": 0.18, "O": 0.16}, "electronic_permittivity_in_the_slab's_middle_in_r²SCAN": 2.3, "change_of_the_vacuum_level_from_the_clean_face's_in_r²SCAN_eV": -0.49}, "lines": [{"line": "N 1s", "atom": "N1", "which_is": "N in C2H8N (which has no bond to the surface), bonded to 2 H and 2 C", "atoms_like_it_with_itself": 1, "bond_lengths_ang": {"H": [1.02, 1.16], "C": [1.47, 1.47]}, "hydrogen_bonds": ["donated to O, 1.33 Å from the H", "donated to O, 1.96 Å from the H"], "height_over_the_clean_face's_outermost_heavy_atom_ang": 0.2, "binding_energy_eV": {"r²SCAN": 406.92, "HSE06": 407.0, "PBEsol": 406.95}, "shifts": [{"from": "free HNMe2's N bonded to H and 2 C", "eV": {"r²SCAN": 2.06, "HSE06": 2.12, "PBEsol": 1.98}, "initial-state_part_in_r²SCAN_eV": 2.97, "final-state_part_in_r²SCAN_eV": -0.91}], "in_r²SCAN": {"bader_charge_without_and_with_the_hole_e": [-1.22, -1.21], "species'_gain_of_bader_electrons_with_the_hole": 0.13, "correction_for_the_hole's_images_already_included_eV": 2.41}}, {"line": "C 1s", "atom": "C2", "which_is": "C in C2H8N (which has no bond to the surface), bonded to 3 H and N", "atoms_like_it_with_itself": 2, "bond_lengths_ang": {"H": [1.09, 1.09, 1.09], "N": [1.47]}, "height_over_the_clean_face's_outermost_heavy_atom_ang": -0.2, "binding_energy_eV": {"r²SCAN": 292.2, "HSE06": 292.25, "PBEsol": 292.13}, "shifts": [{"from": "free HNMe2's C bonded to 3 H and N", "eV": {"r²SCAN": 0.8, "HSE06": 0.83, "PBEsol": 0.72}, "initial-state_part_in_r²SCAN_eV": 1.55, "final-state_part_in_r²SCAN_eV": -0.75}], "in_r²SCAN": {"bader_charge_without_and_with_the_hole_e": [0.28, -0.81], "species'_gain_of_bader_electrons_with_the_hole": 0.08, "range_of_the_like_atoms'_initial-state_shifts_from_this_one_eV": [0.0, 0.14], "correction_for_the_hole's_images_already_included_eV": 2.36}}, {"line": "O 1s", "atom": "O3", "which_is": "surface O bonded to Si", "atoms_like_it_with_itself": 1, "bond_lengths_ang": {"Si": [1.58]}, "hydrogen_bonds": ["accepted from O, 1.67 Å from the H", "accepted from N, 1.33 Å from the H"], "height_over_the_clean_face's_outermost_heavy_atom_ang": -0.4, "binding_energy_eV": {"r²SCAN": 536.13, "HSE06": 536.07, "PBEsol": 536.23}, "shifts": [{"from": "the substrate's own line", "eV": {"r²SCAN": -2.08, "HSE06": -2.1, "PBEsol": -1.93}, "initial-state_part_in_r²SCAN_eV": -1.81, "final-state_part_in_r²SCAN_eV": -0.27}], "in_r²SCAN": {"bader_charge_without_and_with_the_hole_e": [-1.51, -0.84], "correction_for_the_hole's_images_already_included_eV": 2.3}}], "agreement_of_the_functionals": {"shifts_whose_sign_they_agree_on": 3, "shifts_whose_sign_they_disagree_on": 0, "their_mean_span": "0.14 eV, or 8% of the shifts' mean size"}, "clean_face's_top_atoms'_binding_energies_in_r²SCAN_eV": ["O bonded to H and Si, 0.0 Å deep: 537.80", "O bonded to H and Si, 0.4 Å deep: 538.92", "O bonded to 2 Si, 2.8 Å deep: 538.15"], "structure": {"about": "In Å, with z along the outward normal. The atoms with lines are numbered, and the rest of the species and the slab's nearest atoms follow.", "cell_ang": [[12.048, 0.0, 0.0], [-0.184, 12.041, 0.0], [0.0, 0.0, 23.0]], "atoms": ["N1 0.00 0.00 0.00", "C2 1.40 0.25 -0.40", "O3 -1.52 1.88 -0.60", "H -0.68 0.87 -0.36", "C -0.18 -0.09 1.46", "H -1.23 -0.30 1.67", "H 0.45 -0.89 1.87", "H 0.10 0.86 1.91", "H -0.34 -0.87 -0.42", "H 1.46 0.26 -1.49", "H 2.06 -0.51 0.00", "H 1.70 1.23 -0.02", "Si -1.46 3.16 -1.53", "H -3.16 1.56 -0.58", "O -1.37 -2.52 -0.65", "O 1.09 1.17 -3.74", "H -1.31 -3.25 -0.03", "O -4.14 1.65 -0.80", "O -2.94 3.82 -1.69", "O -0.94 2.78 -3.07", "O -0.46 4.35 -0.97", "O -1.90 -1.58 -2.98", "Si -2.34 -2.73 -1.95", "O 1.34 -1.48 -4.15", "Si -4.36 3.01 -1.66", "Si 0.70 -0.09 -4.72", "Si 0.57 2.73 -3.64"]}, "run_times": ["the ground state of a slab in VASP, in PBEsol and then r²SCAN and then HSE06, with its answer to a field (111 atoms): 1,103 s on 16 vCPUs (AMD EPYC).", "a core hole of a slab in VASP, in PBEsol and then r²SCAN and then HSE06, 3 runs (111 atoms): 415 to 654 s each on 16 vCPUs (AMD EPYC)."]}